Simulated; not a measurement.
{"formula": "BaCeAlS4", "space_group": "P2_1/m", "property": "refractive index and optical absorption", "method": {"name": "r²SCAN+rVV10 by independent particles, moved to HSE06's gap, without excitons, local fields, phonons or spin–orbit coupling", "program": "dft", "known_error": "We have no test on magnets, and in our tests on 54 other crystals with direct gaps over 1.2 eV, it missed the refractive index measured below the gap by 3% on average."}, "notes": ["Spin–orbit coupling, which is left out, splits a partly filled f shell, and may change the gap and this spectrum markedly.", "The onsets share the error of HSE06's gap. We have no test on such magnets, and in our tests on 44 magnetic insulators of 3d metals HSE06 missed the measured gap by 0.7 eV on average.", "The remaining notes are on the crystal's structure and ground state.", "r²SCAN leaves the 4f electron of trivalent Ce at the Fermi level, which can make an insulator a metal. A partly filled 4f shell has several states in r²SCAN, and a calculation can end in one that is up to 0.1 eV per atom above the lowest.", "r²SCAN+rVV10 can choose the wrong magnetic order, or give one to a crystal that really has none."], "caution": "Some of these results are doubtful; see the notes after them.", "values": {"refractive_index_at_long_wavelengths": 2.15, "electronic_permittivity": 4.61, "refractive_index_at_589_nm": 2.21, "refractive_index_at_589_nm_by_polarisation": {"at 20° from b": 2.2, "at 48° from a": 2.2, "at 29° from c": 2.24}, "birefringence_at_long_wavelengths": 0.044, "birefringence_at_589_nm": 0.041, "abbe_number": 24, "onset_of_direct_absorption_at_1_per_μm_eV": 2.89, "onset_above_band_gap_eV": 0.28, "onset_of_direct_absorption_at_10_per_μm_eV": 4.87, "direct_absorption_at_589_nm_per_μm": 0, "efficiency_of_an_ideal_solar_cell_0.5_μm_thick_by_direct_absorption_percent": 3.1}, "structure": {"cell": {"a": 6.617, "b": 6.629, "c": 8.496, "beta": 108}, "sites": [["Ba", "2e", 0.2355, 0.25, 0.4339], ["Ce", "2e", 0.2727, 0.25, 0.9467], ["Al", "2e", 0.7242, 0.25, 0.8142], ["S", "2e", 0.9197, 0.25, 0.643], ["S", "2e", 0.9227, 0.25, 0.0782], ["S", "4f", 0.4948, 0.5061, 0.7677]], "relaxed_in": "r²SCAN+rVV10", "starting_structure": "a calculated one from the Alexandria database"}, "ground_state": {"method": "r²SCAN+rVV10", "program": "dft", "energy_above_hull_meV_per_atom": 11, "magnetic_order": "antiferromagnetic"}, "notes_on_the_results": {"notes": ["Every transition is moved up by 1.87 eV, which makes the least direct gap 2.87 eV, as in HSE06. The band gap in HSE06 is 2.61 eV, and without phonons nothing is absorbed between the two.", "The transition across r²SCAN+rVV10's least direct gap is forbidden or nearly so: its Kane energy 2|p|²/m is under 0.01 eV. No transition at that point up to 3.0 eV higher has a mean Kane energy of 1 eV.", "Some polarisation reaches 1 per μm at 2.87 eV, and at 4.08 eV all of them do, a spread of 1.20 eV. The first polarisation lies at 31° from b and the last nearly perpendicular to the ab plane, 54° apart. In between, the strongest absorption falls back to 0.93 per μm, at 3.90 eV.", "Up to 10 eV, the mean ε₂, smoothed by 0.1 eV, has a peak of 8.6 at 8.3 eV.", "Sunlight (AM1.5G) offers 5.0 mA/cm² above the band gap of 2.61 eV, of which a film 500 nm thick on a mirror, with no reflection at its front, absorbs 1.5 by direct transitions. With only the radiative loss of a perfect absorber with that gap, a film's efficiency would be 3.1%. That is as uncertain as the absorption near the edge.", "The shift exceeds the gap that it corrects, so the strength of the absorption near the edge is uncertain. Where that absorption is strong, the index is uncertain too, even at long wavelengths. In a magnet one shift for all transitions is crude, and those within an ion's own shell, which colour many such crystals, are missing. r²SCAN+rVV10 misplaces the f levels of Ce, so the transitions from or to them are unreliable.", "The remaining notes are on the crystal's structure and ground state.", "Beside the open 4f shell of trivalent Ce, the gap in r²SCAN+rVV10 usually opens at the 4f levels, and one of this size was typically a third of HSE06's in our tests."]}, "run_times": {"this_property": ["HSE06 single point with band energies (28 atoms, 12 k-points, bands at 6 k-points, spin-polarised): 29 min on 32 vCPUs (AMD EPYC).", "r²SCAN+rVV10 single point with independent-particle optics, with its SCF unconverged (28 atoms, 63 k-points, 196 empty bands, spin-polarised): 7.7 min on 16 vCPUs (Intel Xeon).", "r²SCAN+rVV10 single point with independent-particle optics (28 atoms, 63 k-points, 196 empty bands, k·p interpolation between the k-points, spin-polarised): 55 min on 32 vCPUs (Intel Xeon).", "r²SCAN+rVV10 single point with independent-particle optics (28 atoms, 63 k-points, 1 k-point for the optics, 110 empty bands, spin-polarised): 13 min on 16 vCPUs (Intel Xeon).", "Together these used 50 vCPU-hours."]}}